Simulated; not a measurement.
{"formula": "Ti2MnGa", "space_group": "P4/mmm", "property": "relaxed structure and formation energy", "method": {"name": "r²SCAN", "program": "dft", "known_error": "On magnetic metals in our tests, it missed measured formation enthalpies by 0.08 eV per atom and volumes by 2% on average. Its competing phases and elements may have used any of our builds. Put on one zero, their energies agreed within 0.13 meV per atom in nine of ten, but about one magnetic run in fifty ended in another state."}, "notes": ["A learned potential took the relaxation's first steps, and DFT finished it. No distortion of lower symmetry was looked for, except any that an order of spins or orbitals brings, so the crystal may be unstable against one.", "In our tests the cohesive energies of 22 transition metals missed by 0.4 eV per atom on average, and a compound carries its elements' errors in proportion.", "The states at the Fermi level are averaged over about 0.1 eV.", "The formation energy is relative to ω-Ti (lower in r²SCAN than its usual form), antiferromagnetic δ-Mn (lower in r²SCAN than its usual form) and α-Ga.", "r²SCAN can give a metal moments that are too large, or that the real one lacks, and can choose the wrong order."], "caution": "Some of these results are doubtful; see the notes after them.", "values": {"formation_energy_eV_per_atom": -0.343, "energy_above_hull_meV_per_atom": 44, "cohesive_energy_eV_per_atom": 4.2, "band_gap_eV": 0.0, "states_at_fermi_level_per_eV_per_atom": 0.79, "unenhanced_sommerfeld_coefficient_mJ_per_K2_per_mol_of_atoms": 1.85, "density_g_per_cm3": 5.85, "volume_Å3_per_atom": 15.63, "magnetic_order": "ferrimagnetic", "kind_of_order_is_decided_in_this_method": true, "net_moment_μB_per_formula_unit": 1.5, "dimensions_of_bonding": 3, "is_polar": false, "nearest_neighbours_Å": {"Ti–Ga": 2.8, "Ti–Mn": 2.8}, "neighbours": {"Ti": "4 Mn at 2.80 Å, 4 Ga at 2.80 Å and 4 Ti at 2.82 Å [cuboctahedron]", "Mn": "8 Ti at 2.80 Å and 4 Ga at 2.82 Å [cuboctahedron]", "Ga": "8 Ti at 2.80 Å and 4 Mn at 2.82 Å [cuboctahedron]"}, "shortest_distances_of_other_pairs_Å": {"Mn–Mn": 3.94, "Ga–Ga": 3.94}, "lowest_mixture_of_other_formulas": [{"formula": "Ti5Ga3", "space_group": "I4/mcm", "share_of_atoms": 0.444, "formation_energy_eV_per_atom": -0.507, "structure_is_from": "the Materials Project"}, {"formula": "TiMn2", "space_group": "P6_3/mmc", "share_of_atoms": 0.333, "formation_energy_eV_per_atom": -0.134, "structure_is_from": "the Materials Project"}, {"formula": "Ti4MnGa3", "space_group": "I4/mcm", "share_of_atoms": 0.222, "formation_energy_eV_per_atom": -0.485, "structure_is_from": "our own calculations"}], "energy_above_that_mixture_meV_per_atom": 35}, "structure": {"cell": {"a": 3.983, "c": 3.943}, "sites": [["Ti", "2e", 0, 0.5, 0.5], ["Mn", "1a", 0, 0, 0], ["Ga", "1c", 0.5, 0.5, 0]], "relaxed_in": "r²SCAN", "before_relaxation": {"source": "a calculated one from the Alexandria database", "space_group": "P4/mmm", "cell": {"a": 4.256, "c": 3.177}, "sites": [["Ti", "2e", 0, 0.5, 0.5], ["Mn", "1a", 0, 0, 0], ["Ga", "1c", 0.5, 0.5, 0]]}}, "notes_on_the_results": {"notes": ["The hull is built from a list of measured and predicted phases of these elements, in the same method. Most of those were relaxed by a learned potential and then loosely by DFT, which in a few left the potential's cell as it was. Where a further search of such a phase's structure and magnetic order ended lower and lowers the hull, that result counts.", "The crystal's relaxation moved far from the starting structure.", "The crystal lies 44 meV per atom above another structure of this formula, one from the Materials Project in space group F-43m. That structure has a formation energy of −0.387 eV per atom and 15.4 Å³ per atom, and is listed with 4 atoms in its primitive cell. On its own mesh of k-points, that structure's gap is 0.2 eV in r²SCAN (a full calculation may find another magnetic order, and a gap that differs by about 1 eV)."]}, "run_times": {"relaxation_and_ground_state": ["The learned potential PET-OMat, first guess at the structure, which DFT may not use (4 atoms): 7 s on 4 vCPUs (AMD EPYC).", "r²SCAN single point, 3 runs (4 atoms, spin-polarised): from 8 s (160 k-points) to 28 s (768 k-points, light settings) on 4 vCPUs (Intel Xeon), summing to 63 s.", "r²SCAN relaxation, 3 runs (4 atoms, spin-polarised): from 8 s (588 k-points, 2 steps) to 26 s (588 k-points, 10 steps) on 4 vCPUs, summing to 51 s.", "r²SCAN relaxation, 5 runs (spin-polarised): from 12 s (8 atoms, 294 k-points, 7 steps) to 73 s (16 atoms, 196 k-points, 5 steps) on 16 vCPUs (Intel Xeon), summing to 4.0 min.", "r²SCAN single point, 14 runs (spin-polarised): from 8 s (4 atoms, 720 k-points, light settings) to 64 s (8 atoms, 810 k-points) on 4 vCPUs, summing to 4.3 min.", "r²SCAN single point, 2 runs (16 atoms, spin-polarised): 17 s (392 k-points) and 20 s (196 k-points, light settings) on 16 vCPUs.", "r²SCAN single point with band energies (4 atoms, 3,380 k-points, bands at 307 k-points, spin-polarised): 11 s on 16 vCPUs (Intel Xeon).", "Together these used 1.7 vCPU-hours."]}}